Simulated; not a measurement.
{"formula": "UPtIn", "space_group": "P-62m", "property": "a calculation that gave no result", "of": {"calculation": "the Boltzmann equation for a magnet"}, "method": {"name": "An attempt at harmonic phonons and their coupling to each spin's electrons by linear response in PBEsol, without spin–orbit coupling, and then at the Boltzmann equation", "program": "dft"}, "notes": ["The remaining notes are on the crystal's structure and ground state.", "A partly filled 5f shell has several states in r²SCAN, and a calculation can end in one that is up to 0.1 eV per atom above the lowest, with another gap and another ranking of the magnetic orders. In our tests, r²SCAN's volumes for metals with moments on uranium ran from 4% too small to 7% too large.", "DFT can miss strong correlation in the 5f bands of uranium, so the real states at the Fermi level may be quite different.", "r²SCAN can give a metal moments that are too large, or that the real one lacks, and can choose the wrong order."], "caution": "The crystal's structure or ground state is in some doubt; see the notes after the results.", "structure": {"cell": {"a": 7.486, "c": 4.131}, "sites": [["U", "3f", 0.4148, 0, 0], ["Pt", "1a", 0, 0, 0], ["Pt", "2d", "1/3", "2/3", 0.5], ["In", "3g", 0.7507, 0, 0.5]], "relaxed_in": "r²SCAN", "starting_structure": "a calculated one from the Materials Project"}, "ground_state": {"method": "r²SCAN", "program": "dft", "energy_above_hull_meV_per_atom": 0, "magnetic_order": "antiferromagnetic"}, "notes_on_the_results": {"notes": ["It was stopped before it finished.", "The remaining notes are on the crystal's structure and ground state.", "The ground state's moments on uranium are the spins alone, without the orbital moments that spin–orbit coupling brings. The real moments on uranium, and their order, may be quite different, and in many such metals they vanish.", "In its magnetic order, a distortion shifts atoms by up to 0.02 Å, which is averaged out in the structure that is given."]}, "run_times": {"this_calculation": ["PBEsol single point (18 atoms, 3×3×3 k-mesh, spin-polarised): 30 s on 4 vCPUs (AMD EPYC).", "PBEsol single point (18 atoms, 240 k-points, spin-polarised): 45 s on 16 vCPUs (AMD EPYC).", "PBEsol relaxation (18 atoms, 5×5×5 k-mesh, spin-polarised, 8 steps): 4.3 min on 16 vCPUs (AMD EPYC).", "PBEsol DFPT electron–phonon coupling with its ground state and Boltzmann resistivity, unfinished (18 atoms, 108 k-points, 4-point q-mesh, spin-polarised): 20 h on 60 vCPUs (Intel Xeon).", "Together these used 1201 vCPU-hours."]}}